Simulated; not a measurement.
{"material": "amorphous Nb₀.₇Si₀.₃O₂.₃₅ on Ge₇Sn", "family": "amorphous insulators on silicon, germanium and other cubic channels", "design": {"channel": "Ge7Sn", "host": "Nb", "guest": "Si", "share": 0.3, "nitrogen": 0}, "what": "one periodic stack of amorphous Nb₀.₇Si₀.₃O₂.₃₅ and Ge₇Sn(001), with two interfaces", "formula": "Nb28Sn12Ge76O110Si12", "method": "A stack is periodic, with two abrupt interfaces on Ge₇Sn(001), and has no native oxide, interlayer, hydrogen or fixed charge. The insulator has just enough extra anions to take the electrons of the faces' cut bonds. The channel is an unstrained, ordered cell of eight atoms, and not a random alloy. The insulator was melted and quenched between the faces by the learned potential PET-MAD, with every mass set to 25 u, under restraints that keep the channel whole, its back bonds free of anions, the anions apart and the film unpolarised. Then r²SCAN relaxed it for up to about eight steps at one k-point, with the channel's inner planes held, and lined up the two sides by the potentials at their atoms. The insulator's edges are medians over 6 cells of the glass alone, which PET-MAD quenched and r²SCAN relaxed. They are from PBE0 with 1/ε∞ of exact exchange, in one snapshot of PET-MAD's zero-point and 300 K vibrations. The channel's edges are HSE06's at r²SCAN's lattice, with the valence edge raised as spin–orbit coupling raises r²SCAN's. The code is our DFT code, but for the channel's lattice and spin–orbit shift and the glass's ε∞, which are VASP's.", "check_against_measurements": {"summary": "This method failed its check, against internal photoemission from one group on 12 channels and photoemission from seven groups on silicon. Between channels, a change in the insulator's conduction edge over the channel's valence edge was 0.68 eV off (root mean square), where 0.5 was allowed and predicting no change gives 0.70. A change of insulator was 0.69 eV off for electrons, against 0.64, and 0.87 for holes, against 0.92. Without silica, both were about twice as far off as predicting no change. Against internal photoemission, the conduction edges of insulators other than silica lay 0.5 eV too low on silicon, on average, and 0.5 eV too high on germanium. Barriers for holes were 0.7 eV too high on average, and Al₂O₃'s and HfO₂'s on silicon 0.9 to 2.3 eV too high. Nine of the alloy channels weren't compared, SiGe among them. The channel's gap, which the barrier for electrons subtracts, is unchecked, as are the density, the permittivity and the bonds.", "properties": {}}, "caveats": ["The potential feels no long-range field, and it sets where the ions near the interface end up, and so the interface's dipole. Melting eight pairs again in r²SCAN moved their mean barriers by up to 0.7 eV, and the standard errors leave that out.", "A stack has a gap if r²SCAN gives it over 0.3 eV at its one k-point. The others are averaged in, and the mean is unsound if they are the majority.", "By our own rule, a cell is partly crystallised if its cations' strongest Bragg peak is over half a perfect crystal's. Glassy ones have 0.15 to 0.4 of it, and some lie between.", "The hybrid's gaps of these glasses can miss those of real films by about 2 eV either way. Silica's is 9.9 eV against a measured 8.9 (Afanas'ev and Stesmans, 2000)."], "caution": "Some of these results are doubtful; see the notes after them.", "this_stack": {"electron_barrier_ev": 1.906, "hole_barrier_ev": 3.789, "r2scan_gap_at_one_k_point_ev": 0.582}, "mean_of_all_stacks": {"electron_barrier_ev": 1.64, "hole_barrier_ev": 4.055, "percent_with_a_gap": 70.0}, "partly_crystallised": false, "strongest_bragg_peak_of_the_cations": 0.234, "mean_atom_of_the_channel_faces": {"bonds_to_insulator_anions": 2.0, "bonds_to_insulator_cations": 0.0, "bonds_along_the_face": 0.0, "share_with_under_four_bonds": 0.0}, "largest_force_left_ev_angstrom": 0.065, "quench_ps": 13.8, "structure_from_learned_potential": {"lattice_angstrom": [[11.592, 0.0, 0.0], [0.0, 11.592, 0.0], [0.0, 0.0, 37.146]], "sites_fractional": [["Ge", 0.0336, 0.0218, 0.3976], ["Ge", 0.2318, 0.2394, 0.398], ["Ge", 0.0033, 0.4582, 0.397], ["Ge", 0.228, 0.7803, 0.3855], ["Ge", 0.5259, 0.9791, 0.3881], ["Ge", 0.7777, 0.2778, 0.3991], ["Ge", 0.5534, 0.5241, 0.3994], ["Ge", 0.7382, 0.7438, 0.3816], ["Ge", 0.1277, 0.3573, 0.3518], ["Sn", 0.3771, 0.1224, 0.3579], ["Ge", 0.1157, 0.898, 0.3465], ["Sn", 0.3752, 0.6191, 0.3605], ["Ge", 0.6395, 0.3776, 0.3559], ["Sn", 0.8724, 0.1208, 0.3571], ["Ge", 0.6245, 0.8663, 0.3429], ["Sn", 0.8972, 0.6132, 0.3548], ["Ge", 0.9972, 0.2474, 0.3128], ["Ge", 0.2544, 0.0061, 0.3112], ["Ge", 0.0032, 0.756, 0.3121], ["Ge", 0.2465, 0.495, 0.3154], ["Ge", 0.5058, 0.2552, 0.3163], ["Ge", 0.7499, 0.9987, 0.3115], ["Ge", 0.4919, 0.7415, 0.3117], ["Ge", 0.7534, 0.4993, 0.3133], ["Ge", 0.125, 0.125, 0.2744], ["Ge", 0.375, 0.375, 0.2744], ["Ge", 0.125, 0.625, 0.2744], ["Ge", 0.375, 0.875, 0.2744], ["Ge", 0.625, 0.125, 0.2744], ["Ge", 0.875, 0.375, 0.2744], ["Ge", 0.625, 0.625, 0.2744], ["Ge", 0.875, 0.875, 0.2744], ["Ge", 0.0041, 0.9959, 0.2366], ["Ge", 0.2459, 0.2541, 0.2366], ["Ge", 0.0041, 0.4959, 0.2366], ["Ge", 0.2459, 0.7541, 0.2366], ["Ge", 0.5041, 0.9959, 0.2366], ["Ge", 0.7459, 0.2541, 0.2366], ["Ge", 0.5041, 0.4959, 0.2366], ["Ge", 0.7459, 0.7541, 0.2366], ["Ge", 0.125, 0.375, 0.1963], ["Sn", 0.375, 0.125, 0.1963], ["Ge", 0.125, 0.875, 0.1963], ["Sn", 0.375, 0.625, 0.1963], ["Ge", 0.625, 0.375, 0.1963], ["Sn", 0.875, 0.125, 0.1963], ["Ge", 0.625, 0.875, 0.1963], ["Sn", 0.875, 0.625, 0.1963], ["Ge", 0.0041, 0.2541, 0.156], ["Ge", 0.2459, 0.9959, 0.156], ["Ge", 0.0041, 0.7541, 0.156], ["Ge", 0.2459, 0.4959, 0.156], ["Ge", 0.5041, 0.2541, 0.156], ["Ge", 0.7459, 0.9959, 0.156], ["Ge", 0.5041, 0.7541, 0.156], ["Ge", 0.7459, 0.4959, 0.156], ["Ge", 0.125, 0.125, 0.1183], ["Ge", 0.375, 0.375, 0.1183], ["Ge", 0.125, 0.625, 0.1183], ["Ge", 0.375, 0.875, 0.1183], ["Ge", 0.625, 0.125, 0.1183], ["Ge", 0.875, 0.375, 0.1183], ["Ge", 0.625, 0.625, 0.1183], ["Ge", 0.875, 0.875, 0.1183], ["Ge", 0.9961, 0.0071, 0.0781], ["Ge", 0.2534, 0.2458, 0.0814], ["Ge", 0.0084, 0.4945, 0.0782], ["Ge", 0.2411, 0.7553, 0.0782], ["Ge", 0.5013, 0.9965, 0.0802], ["Ge", 0.7433, 0.2582, 0.0801], ["Ge", 0.496, 0.5042, 0.0811], ["Ge", 0.7474, 0.7532, 0.0798], ["Ge", 0.1398, 0.3648, 0.0412], ["Sn", 0.3683, 0.1123, 0.0373], ["Ge", 0.1167, 0.8808, 0.0382], ["Sn", 0.3665, 0.6205, 0.0368], ["Ge", 0.6135, 0.3789, 0.0436], ["Sn", 0.865, 0.1393, 0.0346], ["Ge", 0.6208, 0.8759, 0.0408], ["Sn", 0.8824, 0.6335, 0.038], ["Ge", 0.0387, 0.2335, 0.9989], ["Ge", 0.263, 0.958, 0.9945], ["Ge", 0.9634, 0.8038, 0.9978], ["Ge", 0.274, 0.4597, 0.9962], ["Ge", 0.4845, 0.2685, 0.0032], ["Ge", 0.7313, 0.9974, 0.9975], ["Ge", 0.4932, 0.765, 0.9993], ["Ge", 0.7413, 0.4948, 0.0055], ["O", 0.1287, 0.1303, 0.413], ["O", 0.8358, 0.3972, 0.984], ["O", 0.6404, 0.5852, 0.5213], ["Nb", 0.5371, 0.0024, 0.5214], ["Si", 0.8116, 0.3993, 0.6227], ["O", 0.8836, 0.3862, 0.9154], ["Si", 0.5141, 0.0659, 0.8402], ["O", 0.6809, 0.0063, 0.9527], ["O", 0.8123, 0.8432, 0.4101], ["O", 0.5887, 0.5209, 0.8004], ["Nb", 0.5977, 0.12, 0.925], ["O", 0.9929, 0.2561, 0.797], ["Nb", 0.0085, 0.5762, 0.6074], ["O", 0.7527, 0.3684, 0.5349], ["O", 0.3895, 0.9417, 0.4914], ["O", 0.9461, 0.4615, 0.8343], ["Nb", 0.2235, 0.973, 0.8374], ["O", 0.3021, 0.7346, 0.5524], ["O", 0.1548, 0.7068, 0.9855], ["O", 0.9602, 0.1753, 0.921], ["O", 0.8599, 0.9152, 0.997], ["O", 0.4995, 0.8797, 0.4238], ["O", 0.542, 0.7426, 0.9535], ["O", 0.0746, 0.783, 0.5548], ["O", 0.4865, 0.5307, 0.9339], ["O", 0.1126, 0.8704, 0.8239], ["O", 0.5805, 0.4978, 0.4467], ["O", 0.1083, 0.756, 0.9044], ["O", 0.7294, 0.2287, 0.4423], ["O", 0.4716, 0.8122, 0.6823], ["O", 0.3788, 0.3565, 0.9824], ["O", 0.4666, 0.986, 0.9265], ["O", 0.769, 0.2734, 0.609], ["O", 0.2725, 0.8809, 0.42], ["O", 0.3519, 0.1446, 0.7529], ["O", 0.309, 0.86, 0.6291], ["Nb", 0.6258, 0.6378, 0.4712], ["O", 0.6422, 0.1089, 0.5485], ["Nb", 0.1214, 0.645, 0.457], ["O", 0.4475, 0.2056, 0.909], ["O", 0.3196, 0.8019, 0.7374], ["O", 0.3785, 0.0702, 0.8532], ["O", 0.5465, 0.936, 0.8267], ["O", 0.7308, 0.4496, 0.8521], ["O", 0.9911, 0.7405, 0.4715], ["O", 0.9472, 0.4268, 0.6086], ["O", 0.8721, 0.8524, 0.5143], ["Si", 0.2487, 0.0599, 0.7377], ["O", 0.6789, 0.5719, 0.9695], ["Nb", 0.1319, 0.3069, 0.7253], ["O", 0.4793, 0.5338, 0.8641], ["O", 0.8998, 0.6454, 0.5749], ["O", 0.895, 0.849, 0.796], ["Si", 0.1759, 0.6837, 0.5506], ["Nb", 0.8579, 0.8752, 0.4577], ["O", 0.1154, 0.7061, 0.41], ["Nb", 0.4056, 0.2578, 0.7854], ["O", 0.069, 0.5028, 0.4391], ["O", 0.6856, 0.4583, 0.7227], ["O", 0.1049, 0.1198, 0.9731], ["Si", 0.6708, 0.1025, 0.4488], ["Nb", 0.9285, 0.7636, 0.8317], ["O", 0.9219, 0.5928, 0.7135], ["Nb", 0.6698, 0.2564, 0.5666], ["O", 0.2182, 0.3203, 0.6885], ["Nb", 0.1232, 0.6431, 0.943], ["Nb", 0.6593, 0.5825, 0.8506], ["O", 0.0387, 0.9782, 0.9177], ["O", 0.6006, 0.0915, 0.8735], ["O", 0.2187, 0.9727, 0.7714], ["Si", 0.859, 0.2525, 0.9041], ["O", 0.9715, 0.3392, 0.7135], ["Nb", 0.9538, 0.7241, 0.5243], ["Nb", 0.8524, 0.4523, 0.7155], ["O", 0.9169, 0.8386, 0.8784], ["O", 0.4458, 0.8124, 0.8793], ["O", 0.2853, 0.3356, 0.4268], ["O", 0.5382, 0.3144, 0.575], ["O", 0.8355, 0.4292, 0.7684], ["Nb", 0.1004, 0.5129, 0.849], ["O", 0.8633, 0.2418, 0.8606], ["O", 0.6349, 0.0671, 0.4077], ["Si", 0.4655, 0.8272, 0.8364], ["Nb", 0.3634, 0.8724, 0.9212], ["O", 0.9841, 0.5551, 0.9571], ["O", 0.657, 0.635, 0.9002], ["O", 0.2379, 0.9572, 0.9481], ["Si", 0.5949, 0.6196, 0.9387], ["O", 0.512, 0.7057, 0.8209], ["O", 0.9905, 0.9508, 0.4387], ["O", 0.1368, 0.1406, 0.7293], ["Nb", 0.3281, 0.8408, 0.6821], ["O", 0.3021, 0.6811, 0.9201], ["O", 0.7393, 0.4919, 0.5973], ["O", 0.7168, 0.2888, 0.8004], ["O", 0.0974, 0.7378, 0.7471], ["Nb", 0.7637, 0.5233, 0.5467], ["O", 0.5633, 0.2024, 0.9688], ["Nb", 0.2254, 0.7976, 0.7745], ["O", 0.2884, 0.9926, 0.7017], ["Si", 0.1273, 0.2533, 0.8111], ["O", 0.1627, 0.1291, 0.8286], ["O", 0.7334, 0.2114, 0.9182], ["O", 0.1509, 0.5892, 0.5831], ["O", 0.3779, 0.8521, 0.9817], ["O", 0.2729, 0.697, 0.4621], ["O", 0.5146, 0.7559, 0.5952], ["O", 0.5306, 0.3142, 0.7566], ["O", 0.7831, 0.6752, 0.8353], ["Nb", 0.0941, 0.6336, 0.7076], ["O", 0.5686, 0.0978, 0.4777], ["Nb", 0.3805, 0.8356, 0.4563], ["O", 0.1429, 0.5008, 0.7262], ["O", 0.4923, 0.7163, 0.4727], ["O", 0.2317, 0.5084, 0.953], ["O", 0.0906, 0.5299, 0.8958], ["Nb", 0.6551, 0.4082, 0.7703], ["O", 0.1227, 0.6261, 0.5136], ["O", 0.884, 0.3783, 0.414], ["O", 0.4368, 0.9713, 0.5621], ["O", 0.2501, 0.9227, 0.8835], ["O", 0.1401, 0.3499, 0.8424], ["O", 0.618, 0.8808, 0.517], ["O", 0.5168, 0.1555, 0.8066], ["O", 0.0535, 0.6514, 0.8247], ["O", 0.0247, 0.627, 0.6524], ["Nb", 0.8644, 0.3339, 0.819], ["O", 0.1869, 0.1578, 0.9055], ["O", 0.3819, 0.4358, 0.7882], ["O", 0.8109, 0.4237, 0.6646], ["O", 0.7517, 0.7332, 0.4663], ["Nb", 0.4014, 0.5632, 0.8153], ["O", 0.9643, 0.7834, 0.9502], ["O", 0.3397, 0.8597, 0.8175], ["Nb", 0.357, 0.5354, 0.9028], ["Si", 0.0048, 0.8464, 0.9122], ["O", 0.2745, 0.552, 0.8515], ["O", 0.3586, 0.2802, 0.8353], ["Si", 0.0796, 0.106, 0.929], ["O", 0.7692, 0.0083, 0.4627], ["O", 0.8742, 0.5777, 0.5134], ["Nb", 0.3199, 0.2282, 0.8825], ["O", 0.207, 0.2964, 0.7768], ["O", 0.6386, 0.6582, 0.4086], ["O", 0.041, 0.3394, 0.9648], ["Si", 0.936, 0.4252, 0.954], ["Nb", 0.3926, 0.8323, 0.5863], ["O", 0.2948, 0.6561, 0.791], ["O", 0.3053, 0.382, 0.9005], ["O", 0.2174, 0.7044, 0.6836]]}, "structure_after_r2scan": {"lattice_angstrom": [[11.592, 0.0, 0.0], [0.0, 11.592, 0.0], [0.0, 0.0, 37.146]], "sites_fractional": [["Ge", 0.0366, 0.0208, 0.3958], ["Ge", 0.2343, 0.2357, 0.3975], ["Ge", 0.0045, 0.4538, 0.3949], ["Ge", 0.23, 0.7794, 0.3849], ["Ge", 0.5301, 0.975, 0.3866], ["Ge", 0.7762, 0.2797, 0.3976], ["Ge", 0.5509, 0.5247, 0.3978], ["Ge", 0.7394, 0.7405, 0.3812], ["Ge", 0.1307, 0.3506, 0.3513], ["Sn", 0.3805, 0.1201, 0.3586], ["Ge", 0.1207, 0.8971, 0.3458], ["Sn", 0.3733, 0.6185, 0.3603], ["Ge", 0.6389, 0.3808, 0.3553], ["Sn", 0.8724, 0.1205, 0.358], ["Ge", 0.6279, 0.8624, 0.3419], ["Sn", 0.901, 0.6139, 0.3552], ["Ge", 0.9963, 0.2464, 0.3122], ["Ge", 0.2571, 0.0079, 0.3106], ["Ge", 0.0044, 0.7568, 0.3115], ["Ge", 0.244, 0.4927, 0.3147], ["Ge", 0.506, 0.2549, 0.3156], ["Ge", 0.7513, 0.9996, 0.3111], ["Ge", 0.4915, 0.7407, 0.3111], ["Ge", 0.7553, 0.5007, 0.313], ["Ge", 0.125, 0.125, 0.2744], ["Ge", 0.375, 0.375, 0.2744], ["Ge", 0.125, 0.625, 0.2744], ["Ge", 0.375, 0.875, 0.2744], ["Ge", 0.625, 0.125, 0.2744], ["Ge", 0.875, 0.375, 0.2744], ["Ge", 0.625, 0.625, 0.2744], ["Ge", 0.875, 0.875, 0.2744], ["Ge", 0.0041, 0.9959, 0.2366], ["Ge", 0.2459, 0.2541, 0.2366], ["Ge", 0.0041, 0.4959, 0.2366], ["Ge", 0.2459, 0.7541, 0.2366], ["Ge", 0.5041, 0.9959, 0.2366], ["Ge", 0.7459, 0.2541, 0.2366], ["Ge", 0.5041, 0.4959, 0.2366], ["Ge", 0.7459, 0.7541, 0.2366], ["Ge", 0.125, 0.375, 0.1963], ["Sn", 0.375, 0.125, 0.1963], ["Ge", 0.125, 0.875, 0.1963], ["Sn", 0.375, 0.625, 0.1963], ["Ge", 0.625, 0.375, 0.1963], ["Sn", 0.875, 0.125, 0.1963], ["Ge", 0.625, 0.875, 0.1963], ["Sn", 0.875, 0.625, 0.1963], ["Ge", 0.0041, 0.2541, 0.156], ["Ge", 0.2459, 0.9959, 0.156], ["Ge", 0.0041, 0.7541, 0.156], ["Ge", 0.2459, 0.4959, 0.156], ["Ge", 0.5041, 0.2541, 0.156], ["Ge", 0.7459, 0.9959, 0.156], ["Ge", 0.5041, 0.7541, 0.156], ["Ge", 0.7459, 0.4959, 0.156], ["Ge", 0.125, 0.125, 0.1183], ["Ge", 0.375, 0.375, 0.1183], ["Ge", 0.125, 0.625, 0.1183], ["Ge", 0.375, 0.875, 0.1183], ["Ge", 0.625, 0.125, 0.1183], ["Ge", 0.875, 0.375, 0.1183], ["Ge", 0.625, 0.625, 0.1183], ["Ge", 0.875, 0.875, 0.1183], ["Ge", 0.9955, 0.0075, 0.0787], ["Ge", 0.254, 0.2449, 0.0816], ["Ge", 0.0089, 0.493, 0.0787], ["Ge", 0.2414, 0.7542, 0.0786], ["Ge", 0.5031, 0.9937, 0.0803], ["Ge", 0.7422, 0.2595, 0.0807], ["Ge", 0.4953, 0.5037, 0.0814], ["Ge", 0.7487, 0.7513, 0.0804], ["Ge", 0.1376, 0.3617, 0.0417], ["Sn", 0.3701, 0.111, 0.0376], ["Ge", 0.116, 0.8794, 0.0399], ["Sn", 0.3637, 0.6171, 0.0364], ["Ge", 0.6124, 0.3788, 0.0439], ["Sn", 0.8619, 0.1391, 0.0355], ["Ge", 0.6231, 0.8715, 0.0409], ["Sn", 0.8809, 0.6285, 0.0383], ["Ge", 0.034, 0.2316, 0.0004], ["Ge", 0.2598, 0.9574, 0.9974], ["Ge", 0.9667, 0.7975, 0.0005], ["Ge", 0.2711, 0.454, 0.9973], ["Ge", 0.4854, 0.2664, 0.0041], ["Ge", 0.7375, 0.9908, 0.9992], ["Ge", 0.492, 0.7613, 0.0008], ["Ge", 0.7362, 0.4965, 0.0059], ["O", 0.1283, 0.1294, 0.4125], ["O", 0.8211, 0.3979, 0.9813], ["O", 0.6444, 0.5815, 0.5196], ["Nb", 0.5341, 0.0066, 0.5201], ["Si", 0.8142, 0.3978, 0.6216], ["O", 0.8823, 0.3808, 0.9146], ["Si", 0.5087, 0.0545, 0.8425], ["O", 0.684, 0.002, 0.9545], ["O", 0.8087, 0.843, 0.4098], ["O", 0.5895, 0.5135, 0.8008], ["Nb", 0.5989, 0.1134, 0.9265], ["O", 0.9927, 0.2545, 0.7976], ["Nb", 0.0089, 0.5742, 0.6057], ["O", 0.7603, 0.3678, 0.5341], ["O", 0.3906, 0.9391, 0.4901], ["O", 0.9477, 0.4608, 0.834], ["Nb", 0.2148, 0.9627, 0.8415], ["O", 0.3019, 0.7356, 0.5526], ["O", 0.1539, 0.7007, 0.9864], ["O", 0.9582, 0.1695, 0.9211], ["O", 0.8693, 0.9143, 0.9979], ["O", 0.5023, 0.8781, 0.4229], ["O", 0.5253, 0.7416, 0.9529], ["O", 0.0746, 0.7798, 0.5553], ["O", 0.4803, 0.5262, 0.9353], ["O", 0.0859, 0.8804, 0.8373], ["O", 0.576, 0.4953, 0.4447], ["O", 0.0996, 0.7506, 0.9048], ["O", 0.7283, 0.2298, 0.4407], ["O", 0.4639, 0.8149, 0.6807], ["O", 0.3775, 0.353, 0.9837], ["O", 0.4673, 0.9802, 0.9294], ["O", 0.7711, 0.2716, 0.6085], ["O", 0.2745, 0.8801, 0.419], ["O", 0.3418, 0.1231, 0.7583], ["O", 0.3015, 0.8653, 0.6287], ["Nb", 0.6276, 0.6347, 0.4691], ["O", 0.6354, 0.1149, 0.5479], ["Nb", 0.123, 0.6434, 0.4548], ["O", 0.4463, 0.198, 0.91], ["O", 0.3295, 0.7873, 0.7379], ["O", 0.3738, 0.0633, 0.8557], ["O", 0.5327, 0.9243, 0.828], ["O", 0.7329, 0.4433, 0.8518], ["O", 0.9923, 0.7381, 0.47], ["O", 0.9499, 0.4241, 0.6072], ["O", 0.8755, 0.8514, 0.5128], ["Si", 0.2362, 0.0423, 0.7429], ["O", 0.6631, 0.5843, 0.974], ["Nb", 0.1252, 0.2889, 0.7285], ["O", 0.4788, 0.5195, 0.8657], ["O", 0.9001, 0.6437, 0.5742], ["O", 0.8924, 0.842, 0.7988], ["Si", 0.1769, 0.6815, 0.55], ["Nb", 0.8599, 0.8757, 0.4564], ["O", 0.1138, 0.7083, 0.4086], ["Nb", 0.4029, 0.2435, 0.7877], ["O", 0.0699, 0.5024, 0.4369], ["O", 0.6841, 0.4379, 0.7218], ["O", 0.1003, 0.1177, 0.9746], ["Si", 0.6727, 0.1021, 0.4471], ["Nb", 0.9314, 0.7651, 0.8357], ["O", 0.9235, 0.5819, 0.714], ["Nb", 0.6728, 0.2596, 0.5659], ["O", 0.2169, 0.2886, 0.693], ["Nb", 0.1184, 0.639, 0.944], ["Nb", 0.662, 0.5776, 0.852], ["O", 0.0351, 0.9706, 0.9214], ["O", 0.5972, 0.0772, 0.8754], ["O", 0.208, 0.949, 0.7756], ["Si", 0.858, 0.2468, 0.9037], ["O", 0.9658, 0.3258, 0.7152], ["Nb", 0.9578, 0.7233, 0.5228], ["Nb", 0.8512, 0.442, 0.7154], ["O", 0.9015, 0.8345, 0.883], ["O", 0.4444, 0.8017, 0.8829], ["O", 0.2826, 0.3341, 0.4266], ["O", 0.545, 0.3265, 0.5739], ["O", 0.8313, 0.4256, 0.7691], ["Nb", 0.1023, 0.5115, 0.8496], ["O", 0.8638, 0.2388, 0.8602], ["O", 0.6371, 0.0651, 0.4062], ["Si", 0.456, 0.8144, 0.8398], ["Nb", 0.366, 0.8656, 0.9254], ["O", 0.9784, 0.5504, 0.9567], ["O", 0.6538, 0.6273, 0.902], ["O", 0.2372, 0.9521, 0.9508], ["Si", 0.5854, 0.6184, 0.9397], ["O", 0.5101, 0.6958, 0.8242], ["O", 0.992, 0.9474, 0.4367], ["O", 0.124, 0.1242, 0.7364], ["Nb", 0.3194, 0.8369, 0.6808], ["O", 0.2929, 0.6703, 0.9209], ["O", 0.742, 0.491, 0.5965], ["O", 0.7141, 0.283, 0.8007], ["O", 0.1051, 0.7198, 0.7471], ["Nb", 0.767, 0.5226, 0.5457], ["O", 0.563, 0.1988, 0.9694], ["Nb", 0.235, 0.7767, 0.7737], ["O", 0.2709, 0.9779, 0.7057], ["Si", 0.1259, 0.2484, 0.8129], ["O", 0.1633, 0.1242, 0.8296], ["O", 0.732, 0.206, 0.9177], ["O", 0.1517, 0.5842, 0.5817], ["O", 0.3756, 0.8514, 0.9857], ["O", 0.2747, 0.6944, 0.4597], ["O", 0.5099, 0.7688, 0.5967], ["O", 0.5265, 0.2998, 0.7579], ["O", 0.7861, 0.669, 0.8388], ["Nb", 0.0939, 0.6211, 0.7061], ["O", 0.5696, 0.0975, 0.4759], ["Nb", 0.3838, 0.8333, 0.4548], ["O", 0.1432, 0.4864, 0.7225], ["O", 0.4969, 0.7168, 0.4727], ["O", 0.2259, 0.5008, 0.9543], ["O", 0.0916, 0.5238, 0.8964], ["Nb", 0.6509, 0.3967, 0.7703], ["O", 0.1244, 0.6287, 0.5123], ["O", 0.8812, 0.3817, 0.4123], ["O", 0.4321, 0.9766, 0.5612], ["O", 0.2544, 0.915, 0.8872], ["O", 0.1402, 0.3468, 0.8435], ["O", 0.6178, 0.8865, 0.5175], ["O", 0.5158, 0.1445, 0.8089], ["O", 0.0574, 0.6541, 0.8266], ["O", 0.0253, 0.621, 0.6515], ["Nb", 0.8634, 0.3341, 0.8192], ["O", 0.1842, 0.1476, 0.9069], ["O", 0.3843, 0.4218, 0.7896], ["O", 0.816, 0.422, 0.6637], ["O", 0.7529, 0.7306, 0.466], ["Nb", 0.4081, 0.5471, 0.8173], ["O", 0.9651, 0.774, 0.9528], ["O", 0.3254, 0.8403, 0.822], ["Nb", 0.3503, 0.526, 0.9042], ["Si", 0.997, 0.8404, 0.9146], ["O", 0.2757, 0.5449, 0.8528], ["O", 0.3583, 0.2723, 0.8368], ["Si", 0.0761, 0.0998, 0.9308], ["O", 0.772, 0.01, 0.4614], ["O", 0.8791, 0.5762, 0.5128], ["Nb", 0.318, 0.2184, 0.8841], ["O", 0.2061, 0.2898, 0.7782], ["O", 0.6382, 0.6572, 0.4083], ["O", 0.0314, 0.3364, 0.9664], ["Si", 0.9287, 0.4215, 0.9537], ["Nb", 0.3868, 0.8401, 0.5857], ["O", 0.3019, 0.6383, 0.7913], ["O", 0.3002, 0.3723, 0.9021], ["O", 0.2182, 0.6979, 0.6831]]}, "definitions": "The barrier for holes is the channel's valence edge less the insulator's, and that for electrons is the insulator's conduction edge less the channel's. By our own rule, the glass's valence edge passes over one filled level for every 20 anions, which in oxides usually puts it 0.2 to 0.7 eV under the highest, and with nitrogen can put it further. Its conduction edge passes over up to as many empty levels that are spread over fewer than ten atoms.", "notes_on_the_results": {"caveats": ["The channel has next to no gap in this calculation, and any that the real one has would lower the barrier for electrons."]}, "run_times": ["r²SCAN and HSE06 on the channel's crystal in our DFT code (8 atoms): 55 s on 16 vCPUs (Intel Xeon).", "melt, quench and vibrations of the glass with PET-MAD, 6 runs (104 atoms): 1,826 to 2,383 s each on 4 vCPUs (AMD EPYC, Intel Xeon).", "r²SCAN relaxation of the glass in our DFT code, 6 runs (104 atoms): 190 to 416 s each on 16 vCPUs (AMD EPYC).", "levels of the glass in our DFT code, once with HSE06 and twice with dielectric-dependent PBE0, 6 runs (104 atoms): 345 to 528 s each on 16 vCPUs (AMD EPYC).", "melt and quench of the insulator on the channel with PET-MAD, 10 runs (238 atoms): 558 to 3,204 s each on 16 vCPUs (AMD EPYC, Intel Xeon).", "r²SCAN relaxation of the stack in our DFT code, 10 runs (238 atoms): 328 to 592 s each on 16 vCPUs (AMD EPYC, Intel Xeon)."]}